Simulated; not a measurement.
{"material": "amorphous SiO₂/largely crystalline HfO₂ with an oxide layer of 75% Ge and 25% Sr", "family": "dipole layers between amorphous silica and largely crystalline hafnia", "design": {"dopant": "Ge", "codopant": "Sr", "share": 25}, "added_cations_1e14_per_cm2": {"Ge": 5.44, "Sr": 1.81}, "method": "Learned potentials made this structure. NEP89 quenched the two films, and PET-MAD relaxed them, and then, with every mass set to 25 u, melted the middle of the stack at 5000 K, held it at 3200 K for 4.5 ps, cooled it to 1400 K in 9 ps and then to 100 K, and relaxed it. r²SCAN at 500 eV (PAW, Γ point, dipole correction) then relaxed it for up to 12 steps, towards 0.12 eV/Å. Atoms tagged 0 stayed where the potentials put them, and those tagged 2 moved as one body. The undoped stacks' and crystalline oxides' values were calculated beforehand in the DFT code, with the same PAW files. A threshold shift is the vacuum step of a blank, which is the same stack with a layer of HfO₂, less this stack's.", "check_against_measurements": "This method missed its check: for six elements, differences between mean shifts were 0.32 V off, where 0.25 was allowed and predicting no change gives 0.44. That supports a large change's direction, and not its size. The other quantities are unchecked. No measured shift was compared for Ge. Measured with Sr alone, in other stacks: the most negative of five caps of unknown dose (Kirsch et al., Applied Physics Letters, 2008), whose shifts were 0.25 to 0.6 V in size (Sivasubramani et al., VLSI Symposium 2007).", "limits": "There is no silicon channel, gate metal or fixed charge, and the layer was put at the interface by hand. The potentials have no explicit long-range electrostatics. PET-MAD's energies favour large dipoles more than r²SCAN's do, so it probably exaggerates differences between layers. The slab's free faces can set its gap. The melt's height is fixed by an assumed volume for each oxide, which the added thickness mostly repeats.", "note": "This is one small glass. Its step scatters from glass to glass by 0.6 to 1.2 V, depending on the layer, so only the mean of many is a prediction. A state's shares are as the DFT code divides it among the atoms, and another division would give other shares.", "zero_of_the_shifts": "The blank only adds HfO₂ to HfO₂, which should shift nothing, yet its vacuum step lies 0.26 ± 0.05 V from that of the stack with no layer, for an unknown cause. So the zero of these shifts is unsure by about that much, and those from the blank were mostly more negative than the measured ones.", "threshold_shift_of_all_cells_V": {"mean": -0.5, "standard_error": 0.07, "cells": 128, "mean_from_the_stack_with_no_layer": -0.235}, "r2SCAN": {"vacuum_step_hafnia_less_silica_eV": -0.918, "slab_gap_eV": 3.74, "highest_filled_state_shares": {"Si": 0.0, "O": 0.96, "Hf": 0.02, "Ge": 0.01, "Sr": 0.0}, "lowest_empty_state_shares": {"Si": 0.03, "O": 0.6, "Hf": 0.03, "Ge": 0.32, "Sr": 0.02}, "threshold_shift_V": -1.057, "largest_force_left_eV_per_angstrom": 0.116, "dopants": {"Ge": {"effective_coordination_number": 4.12, "oxygen_bond_angstrom": 1.77, "share_of_its_oxygens_on_Si": 0.16, "share_of_its_oxygens_on_Hf": 0.53}, "Sr": {"effective_coordination_number": 6.21, "oxygen_bond_angstrom": 2.605, "share_of_its_oxygens_on_Si": 0.29, "share_of_its_oxygens_on_Hf": 0.64}}, "Si_O_Si_bridges": 46, "oxygens_on_one_Si": 4, "O_O_bonds": 0}, "structure_from_the_learned_potentials": {"cell_angstrom": [10.5, 10.5, 29.0], "elements": "Si Si O O O Si O Si Si O O Si O O Si O O O O O O Si O O Si Si Si Si O O O Si O O O O Si O Si O O O O O Si O O O Si O O Si O Si O O Si O O O Si O Si O O O O O Si O Si O O O O Hf O Hf O Hf O O Hf O Hf Hf O O Hf O O O Hf O Hf O Hf O O O Hf O Hf O Hf Hf O Hf O O O O O O O O O O O O Hf O O O O Hf Hf O O Hf O O O Hf Hf Hf O Hf O O Hf O O O O O O O Ge O O O Ge O Ge O O Sr O O Ge Ge O O Sr Ge", "tags": "0110110001000111101101101011110110011101111111001001001110100000110001002121111122221222211212122111112211122121112121212212121212222122211122111111111111111111111111", "positions_angstrom": [[5.265, 9.789, 6.167], [7.601, 5.731, 9.2], [1.099, 6.428, 13.446], [4.364, 3.748, 6.572], [8.654, 5.168, 10.326], [1.821, 5.754, 12.105], [2.082, 4.79, 7.222], [4.171, 7.804, 8.18], [0.012, 1.104, 6.894], [3.22, 9.641, 11.875], [4.382, 6.175, 7.9], [0.307, 8.926, 5.902], [2.952, 1.602, 7.377], [9.648, 1.723, 13.355], [9.146, 8.978, 11.176], [7.897, 3.678, 13.327], [6.752, 5.737, 12.28], [5.263, 8.869, 7.544], [9.929, 2.805, 10.913], [9.2, 0.119, 11.254], [6.665, 4.502, 8.692], [3.756, 8.195, 11.294], [1.78, 2.929, 9.126], [0.81, 10.486, 6.006], [10.071, 1.415, 11.804], [8.231, 9.89, 6.139], [0.361, 7.911, 13.483], [6.637, 7.183, 11.541], [2.737, 4.466, 12.44], [1.121, 0.898, 11.834], [0.596, 0.721, 8.392], [6.692, 4.101, 12.354], [9.58, 3.342, 15.473], [3.448, 6.298, 5.531], [4.139, 8.991, 5.241], [7.798, 8.307, 11.816], [2.673, 0.624, 11.447], [6.769, 3.259, 10.921], [2.056, 1.378, 8.71], [2.69, 6.994, 11.544], [9.338, 8.378, 9.697], [1.282, 9.098, 14.108], [6.666, 6.83, 9.954], [5.211, 3.705, 12.906], [10.054, 4.339, 10.303], [3.508, 1.913, 11.978], [1.498, 8.148, 5.111], [10.365, 4.466, 8.699], [8.667, 2.662, 14.349], [6.758, 9.815, 5.48], [2.825, 8.132, 7.322], [5.775, 3.487, 9.623], [8.307, 6.558, 7.992], [2.994, 7.885, 5.714], [3.95, 8.221, 9.7], [2.828, 0.562, 9.833], [3.935, 3.487, 11.928], [8.932, 0.849, 6.531], [10.401, 8.396, 12.033], [9.318, 9.075, 5.213], [3.603, 5.219, 6.792], [0.397, 2.699, 6.783], [4.455, 2.186, 7.178], [5.073, 0.924, 6.341], [4.391, 3.942, 10.404], [0.644, 5.213, 11.137], [5.297, 2.321, 8.577], [10.45, 8.149, 7.321], [1.056, 3.74, 7.892], [5.213, 7.849, 11.908], [9.045, 8.014, 8.15], [8.076, 9.159, 7.572], [2.043, 5.633, 23.829], [0.07, 1.852, 18.022], [9.039, 5.632, 23.826], [8.977, 8.31, 18.61], [3.753, 2.785, 18.879], [3.648, 5.898, 19.68], [8.464, 7.333, 16.84], [7.323, 0.571, 19.785], [9.032, 2.823, 23.885], [2.038, 0.382, 23.835], [0.29, 1.674, 23.463], [0.294, 0.42, 21.88], [9.041, 3.147, 18.542], [9.046, 9.512, 22.366], [9.044, 0.384, 23.837], [0.289, 3.147, 22.077], [3.791, 6.922, 23.461], [4.454, 5.663, 15.14], [4.037, 7.828, 19.196], [5.541, 8.072, 23.888], [7.348, 5.734, 19.803], [5.537, 0.382, 23.822], [1.948, 8.329, 18.526], [7.299, 0.415, 21.879], [2.042, 4.26, 22.358], [9.082, 6.905, 20.04], [2.061, 4.511, 20.023], [1.835, 1.771, 19.917], [5.644, 3.24, 18.271], [5.605, 9.867, 20.216], [9.036, 4.258, 22.359], [7.277, 5.669, 21.879], [0.327, 5.802, 19.741], [3.758, 0.983, 19.863], [0.131, 4.402, 18.184], [5.534, 4.262, 22.362], [2.043, 2.824, 23.886], [9.058, 4.41, 20.224], [2.041, 8.074, 23.887], [6.854, 7.472, 19.045], [1.896, 7.015, 20.137], [5.68, 10.37, 16.298], [7.296, 8.393, 22.076], [5.781, 1.895, 19.823], [5.536, 5.63, 23.84], [9.005, 9.7, 20.247], [3.779, 0.413, 21.874], [0.222, 7.18, 18.191], [5.542, 9.504, 22.358], [5.534, 2.822, 23.886], [2.048, 9.781, 20.102], [3.792, 8.389, 22.068], [2.582, 6.404, 17.682], [3.786, 1.673, 23.455], [1.834, 3.038, 18.203], [3.788, 3.137, 22.061], [5.514, 4.809, 20.222], [7.29, 6.922, 23.463], [0.294, 8.393, 22.066], [0.296, 5.67, 21.874], [7.284, 3.142, 22.067], [0.251, 0.523, 19.718], [0.294, 6.926, 23.457], [2.043, 9.51, 22.36], [3.795, 5.666, 21.877], [5.513, 8.848, 18.293], [4.662, 5.046, 17.936], [4.068, 10.474, 18.136], [7.287, 1.676, 23.457], [9.046, 8.072, 23.889], [7.408, 4.398, 18.241], [7.503, 1.801, 17.765], [7.527, 1.714, 15.008], [5.048, 2.398, 16.577], [9.614, 7.608, 14.471], [0.137, 9.65, 18.221], [5.195, 7.273, 15.082], [5.178, 7.732, 16.715], [2.388, 1.526, 16.967], [8.479, 9.912, 15.666], [2.839, 9.169, 14.985], [2.251, 8.9, 16.582], [8.195, 8.18, 15.377], [2.304, 4.156, 16.427], [7.448, 9.821, 18.131], [0.444, 0.568, 15.94], [3.376, 0.326, 14.949], [3.943, 8.116, 14.178], [7.254, 0.621, 16.368], [4.045, 0.948, 16.524], [8.996, 1.762, 20.0], [6.797, 7.639, 14.442], [0.114, 5.546, 16.025], [3.536, 5.36, 16.621]]}, "structure_after_r2SCAN": {"cell_angstrom": [10.5, 10.5, 29.0], "elements": "Si Si O O O Si O Si Si O O Si O O Si O O O O O O Si O O Si Si Si Si O O O Si O O O O Si O Si O O O O O Si O O O Si O O Si O Si O O Si O O O Si O Si O O O O O Si O Si O O O O Hf O Hf O Hf O O Hf O Hf Hf O O Hf O O O Hf O Hf O Hf O O O Hf O Hf O Hf Hf O Hf O O O O O O O O O O O O Hf O O O O Hf Hf O O Hf O O O Hf Hf Hf O Hf O O Hf O O O O O O O Ge O O O Ge O Ge O O Sr O O Ge Ge O O Sr Ge", "tags": "0110110001000111101101101011110110011101111111001001001110100000110001002121111122221222211212122111112211122121112121212212121212222122211122111111111111111111111111", "positions_angstrom": [[5.265, 9.789, 6.167], [7.598, 5.732, 9.198], [1.035, 6.312, 13.414], [4.364, 3.748, 6.572], [8.64, 5.144, 10.314], [1.793, 5.69, 12.079], [2.082, 4.79, 7.222], [4.171, 7.804, 8.18], [0.012, 1.104, 6.894], [3.165, 9.585, 11.864], [4.382, 6.175, 7.9], [0.307, 8.926, 5.902], [2.952, 1.602, 7.377], [9.587, 1.668, 13.354], [9.081, 8.939, 11.177], [7.828, 3.59, 13.359], [6.749, 5.666, 12.233], [5.263, 8.869, 7.544], [9.894, 2.76, 10.906], [9.165, 0.075, 11.264], [6.665, 4.502, 8.692], [3.7, 8.139, 11.286], [1.785, 2.928, 9.12], [0.81, 10.486, 6.006], [10.034, 1.373, 11.809], [8.231, 9.89, 6.139], [0.223, 7.75, 13.442], [6.589, 7.133, 11.539], [2.72, 4.416, 12.412], [1.087, 0.862, 11.843], [0.596, 0.721, 8.392], [6.665, 4.035, 12.351], [9.33, 3.139, 15.591], [3.448, 6.298, 5.531], [4.139, 8.991, 5.241], [7.718, 8.291, 11.806], [2.638, 0.58, 11.452], [6.763, 3.205, 10.912], [2.056, 1.378, 8.71], [2.618, 6.942, 11.483], [9.299, 8.372, 9.692], [1.117, 8.935, 14.089], [6.643, 6.816, 9.942], [5.185, 3.649, 12.891], [10.024, 4.293, 10.294], [3.488, 1.865, 11.968], [1.498, 8.148, 5.111], [10.365, 4.466, 8.699], [8.525, 2.498, 14.363], [6.758, 9.815, 5.48], [2.825, 8.132, 7.322], [5.78, 3.479, 9.624], [8.307, 6.558, 7.992], [2.994, 7.885, 5.714], [3.935, 8.214, 9.693], [2.8, 0.55, 9.837], [3.914, 3.435, 11.916], [8.932, 0.849, 6.531], [10.315, 8.284, 11.996], [9.318, 9.075, 5.213], [3.603, 5.219, 6.792], [0.397, 2.699, 6.783], [4.455, 2.186, 7.178], [5.073, 0.924, 6.341], [4.39, 3.917, 10.401], [0.62, 5.148, 11.118], [5.297, 2.321, 8.577], [10.45, 8.149, 7.321], [1.056, 3.74, 7.892], [5.143, 7.747, 11.902], [9.045, 8.014, 8.15], [8.076, 9.159, 7.572], [1.883, 5.343, 23.724], [-0.066, 1.569, 17.933], [8.879, 5.343, 23.72], [8.808, 8.023, 18.532], [3.606, 2.495, 18.772], [3.492, 5.606, 19.589], [8.327, 7.075, 16.728], [7.178, 0.292, 19.683], [8.872, 2.533, 23.78], [1.878, 0.092, 23.73], [0.13, 1.384, 23.358], [0.134, 0.131, 21.774], [8.893, 2.876, 18.388], [8.885, 9.222, 22.26], [8.884, 0.094, 23.731], [0.129, 2.857, 21.971], [3.631, 6.633, 23.356], [4.326, 5.386, 15.049], [3.885, 7.531, 19.096], [5.38, 7.782, 23.783], [7.19, 5.441, 19.7], [5.376, 0.092, 23.716], [1.79, 8.047, 18.443], [7.138, 0.125, 21.774], [1.882, 3.97, 22.252], [8.917, 6.613, 19.949], [1.917, 4.226, 19.906], [1.7, 1.473, 19.798], [5.484, 2.97, 18.16], [5.439, 9.591, 20.107], [8.876, 3.968, 22.254], [7.117, 5.379, 21.774], [0.167, 5.516, 19.647], [3.632, 0.699, 19.762], [-0.009, 4.127, 18.091], [5.374, 3.972, 22.256], [1.883, 2.535, 23.78], [8.893, 4.12, 20.108], [1.881, 7.785, 23.782], [6.704, 7.182, 18.932], [1.741, 6.721, 20.034], [5.532, 10.103, 16.193], [7.135, 8.103, 21.971], [5.644, 1.619, 19.704], [5.376, 5.34, 23.734], [8.844, 9.415, 20.146], [3.619, 0.123, 21.768], [0.055, 6.902, 18.107], [5.381, 9.214, 22.253], [5.373, 2.533, 23.78], [1.882, 9.482, 20.012], [3.632, 8.099, 21.963], [2.401, 6.139, 17.548], [3.626, 1.383, 23.35], [1.693, 2.75, 18.084], [3.628, 2.847, 21.955], [5.356, 4.52, 20.112], [7.13, 6.632, 23.358], [0.134, 8.103, 21.961], [0.135, 5.38, 21.769], [7.123, 2.853, 21.961], [0.099, 0.254, 19.623], [0.134, 6.636, 23.352], [1.882, 9.221, 22.254], [3.635, 5.376, 21.772], [5.355, 8.564, 18.208], [4.496, 4.769, 17.829], [3.903, 10.201, 18.028], [7.126, 1.386, 23.352], [8.886, 7.783, 23.783], [7.246, 4.125, 18.131], [7.361, 1.516, 17.64], [7.38, 1.47, 14.875], [4.9, 2.134, 16.468], [9.445, 7.382, 14.359], [-0.023, 9.372, 18.13], [5.024, 7.007, 14.992], [4.978, 7.48, 16.616], [2.243, 1.26, 16.832], [8.312, 9.663, 15.552], [2.702, 8.928, 14.917], [2.099, 8.665, 16.507], [8.027, 7.936, 15.283], [2.147, 3.885, 16.314], [7.288, 9.54, 18.033], [0.277, 0.219, 15.929], [3.29, 0.055, 14.829], [3.734, 7.812, 14.094], [7.089, 0.374, 16.241], [3.905, 0.681, 16.417], [8.836, 1.484, 19.871], [6.625, 7.397, 14.359], [-0.028, 5.341, 15.994], [3.375, 5.091, 16.514]]}, "run_times": ["melt and quench of 2 cells with the learned potential PET-MAD, 64 runs (166 atoms): 2,012 to 7,295 s each on 4 vCPUs (AMD EPYC, Intel Xeon).", "r²SCAN relaxation, 128 runs (166 atoms): 103 to 1,021 s each on 16 vCPUs (AMD EPYC, Intel Xeon).", "HSE06 single point, 4 runs (166 atoms): 735 to 802 s each on 16 vCPUs (AMD EPYC, Intel Xeon)."]}